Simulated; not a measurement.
{"formula": "Ba6PN2F3", "space_group": "C2/m", "property": "large polarons", "method": {"name": "r²SCAN+rVV10, by Fröhlich's model and Feynman's solution of it, from the band masses, the Born charges and the vibrations at Γ, with the response to a field in r²SCAN", "program": "dft", "known_error": "In our tests on six simple semiconductors and halides, the electrons' coupling lay within 20% of the value that follows from measurements in five (listed by Devreese, arXiv:cond-mat/0004497) and was half of it in CuCl (whose measured phonon we took from memory), and holes, edges of d or f bands and compounds of Pb, Bi or Po weren't tested."}, "notes": ["Masses are in electron masses, at the polar phonons' energy from each band edge, and α is the Fröhlich coupling. The model leaves out short-range forces, which can trap a carrier whatever its α.", "Here k is in the reciprocal vectors of the cell that is given.", "The remaining notes are on the crystal's structure and ground state.", "The gap in r²SCAN+rVV10 is typically 20 to 30% too narrow, by our tests."], "caution": "Some of these results are doubtful; see the notes after them.", "values": {"electron_frohlich_coupling": null, "electron_polaron_binding_meV": null, "electron_polaron_mass_m_e": null, "hole_frohlich_coupling": null, "hole_polaron_binding_meV": null, "hole_polaron_mass_m_e": null, "mean_longitudinal_polar_phonon_meV": null}, "structure": {"cell": {"a": 7.175, "b": 12.469, "c": 7.025, "beta": 110.8}, "sites": [["Ba", "4i", 0.281, 0, 0.7531], ["Ba", "8j", 0.2325, 0.3162, 0.7658], ["P", "2a", 0, 0, 0], ["N", "4g", 0, 0.3313, 0], ["F", "2d", 0, 0.5, 0.5], ["F", "4h", 0, 0.1622, 0.5]], "relaxed_in": "r²SCAN+rVV10", "starting_structure": "a calculated one from the Alexandria database"}, "ground_state": {"method": "r²SCAN+rVV10", "program": "dft", "energy_above_hull_meV_per_atom": 61, "magnetic_order": "none"}, "notes_on_the_results": {"notes": ["A vibration at Γ is imaginary, at 55i cm⁻¹, so the crystal would distort. That vibration's kinetic energy is 57% F and 32% Ba.", "ε∞ is 5.33. What follows is for the undistorted crystal, and leaves out any vibration that stays imaginary with the long wave's own field. By the others, 1/ε∞ − 1/ε₀, as a mean over directions, is 0.196. The longitudinal polar modes that screen most lie between 9 and 47 meV. One mean stands for them only roughly. Of all this, only ε∞ counts as a value.", "Electrons, at the zone-boundary point k = (0.5, 0.5, −0.5): the conductivity mass is 0.64, and α uses ⟨√m⟩² = 0.70. Summed over the polar modes, α is 3.79, and with a mean phonon of 28 meV the length √(ħ/2mω) is 13.9 Å. The polaron is bound by 113 meV, and its mass is 1.8. With the band's anisotropy, the coupling is taken to add to the polaron's mass as α = 4.27 would in a round band. By direction and band, the masses run from about 0.46 to 1.8 or more, so one mass stands for them only roughly. None of these numbers for the electrons counts as a value, since the crystal would distort, and since in r²SCAN+rVV10 another valley at the zone-boundary point k = (0, 1, 0), or a flat stretch of the band, lies within 0.05 eV of their edge, and the model leaves that out.", "Holes, at the zone-boundary point k = (0, 1, 0): the conductivity mass is 2.8, and α uses ⟨√m⟩² = 3.1. Summed over the polar modes, α is 8.17, and with a mean phonon of 28 meV the length √(ħ/2mω) is 6.7 Å. The polaron is bound by 276 meV, and its mass is 160. By direction and band, the masses run from about 1.5 to 4.9 or more, so one mass stands for them only roughly. The polaron's binding and mass are unsure, since so strongly coupled a carrier may well trap itself and hop, which a large polaron's model doesn't describe. None of these numbers for the holes counts as a value, since the crystal would distort, and since in r²SCAN+rVV10 another valley at the zone-boundary point k = (0.5, 0.5, −0.5), or a flat stretch of the band, lies within 0.05 eV of their edge, and the model leaves that out.", "With so narrow a calculated gap, ε∞ and a light band's mass can be far off, and the polarons' values with them."]}, "run_times": {"this_property": ["r²SCAN+rVV10 finite-difference Γ-point phonons with their ground state (12 atoms, 100 k-points): 3.1 min on 16 vCPUs (Intel Xeon).", "r²SCAN DFPT permittivity and Born charges with their ground state (12 atoms, 100 k-points, further k-points of its own for the field's response): 57 s on 16 vCPUs (Intel Xeon).", "r²SCAN+rVV10 single point with band energies, 4 runs (12 atoms, 36 k-points): from 5 s (bands at 105 k-points) to 28 s (bands at 189 k-points) on 16 vCPUs, summing to 51 s.", "r²SCAN+rVV10 single point with band energies, 3 runs (12 atoms, 36 k-points): from 13 s (bands at 5 k-points) to 16 s (bands at 13 k-points) on 4 vCPUs (Intel Xeon), summing to 44 s.", "Together these used 81 vCPU-minutes."]}}